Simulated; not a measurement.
{"formula": "InHfRuO6", "space_group": "P4_2nm", "property": "orbital make-up of the electronic states", "method": {"name": "r²SCAN, with Löwdin's projections of the states", "program": "our DFT code", "known_error": "In our tests on 61 crystals, our DFT code and VASP agreed within 0.05 eV on a centre and 1 point on a share nine times in ten, but another choice of orbitals often changes a share by 10 to 60% of itself, and typically moves a centre by 0.1 eV, or by 0.3 for an early metal's d and 0.7 for a metal's p."}, "notes": ["Our DFT code projects the states on free atoms' orbitals, made orthogonal by Löwdin's method, and our own script averages over energy, so counts and shares are approximate.", "A shell's centre is the mean energy of the middle 80% of its filled states, over all its element's atoms, and its marks are the means around their 10% and 90% points. Its count includes its share of the bonds, so a formally empty shell has one too.", "What a shell has below the lowest energy that is counted, as in the 2s bands of N, O and F, is left out, so its count can be short.", "Energies are from the valence-band top, and states are counted down to −12 eV, or −17 for In 5s. A shell may have gaps between its marks, so its centre is a mean and needn't be a level. Weight in a distant band can pull a mark far out, and the centre too.", "The shares of the highest filled and the lowest empty state are means over any states that are degenerate with them. Those within 0.3 eV can differ, since a flatter band nearby can outweigh that state.", "The rest of the states lies in shells that aren't named, such as most elements' outer s, or in no orbital, as between the atoms. Most metals' empty p shells aren't projected on, so their neighbours' counts and shares take in part of that weight.", "These states are calculated without spin–orbit coupling, which would split Hf 5d and In 5p.", "The remaining notes are on the crystal's structure and ground state.", "The magnetic orders were compared without spin–orbit coupling, which is strong on Ru, and can change which is lowest.", "r²SCAN can choose the wrong magnetic order, or give one to a crystal that really has none."], "caution": "The crystal's structure or ground state is in some doubt; see the notes after the results.", "structure": {"cell": {"a": 4.781, "c": 9.498}, "sites": [["In", "2a", 0, 0, 0], ["Hf", "2a", 0, 0, 0.3314], ["Ru", "2a", 0, 0, 0.6657], ["O", "4c", 0.1851, 0.1851, 0.5073], ["O", "4c", 0.1933, 0.1933, 0.8178], ["O", "4c", 0.2111, 0.2111, 0.1726]], "relaxed_in": "r²SCAN", "starting_structure": "a calculated one from the Alexandria database"}, "values": {"filled_shells": {"In 5s": {"electrons_per_atom": 0.5, "centre_eV": -5.52, "lower_mark_eV": -6.9, "upper_mark_eV": -2.5}, "In 5p": {"electrons_per_atom": 0.7, "centre_eV": -3.96, "lower_mark_eV": -6.1, "upper_mark_eV": -1.5}, "Hf 5d": {"electrons_per_atom": 1.6, "centre_eV": -3.74, "lower_mark_eV": -6.1, "upper_mark_eV": -1.6}, "Ru 4d": {"electrons_per_atom": 5.5, "centre_eV": -4.16, "lower_mark_eV": -6.3, "upper_mark_eV": -0.4}, "O 2p": {"electrons_per_atom": 4.9, "centre_eV": -2.9, "lower_mark_eV": -5.7, "upper_mark_eV": -0.9}}, "shares_within_0.3_eV_of_the_valence_band_top_percent": {"O 2p": 62, "Ru 4d": 33, "Hf 5d": 2, "In 5p": 1, "the rest": 2}, "shares_within_0.3_eV_of_the_conduction_band_bottom_percent": {"Ru 4d": 70, "O 2p": 20, "In 5s": 5, "Hf 5d": 1, "In 5p": 1, "the rest": 2}, "shares_of_the_highest_filled_state_percent": {"O 2p": 66, "Ru 4d": 31, "Hf 5d": 1, "the rest": 2}, "shares_of_the_lowest_empty_state_percent": {"Ru 4d": 73, "O 2p": 15, "In 5s": 8, "Hf 5d": 1, "the rest": 2}}, "ground_state": {"method": "r²SCAN", "program": "our DFT code", "energy_above_hull_meV_per_atom": 42, "magnetic_order": "antiferromagnetic"}, "notes_on_the_results": {"notes": ["The remaining notes are on the crystal's structure and ground state.", "Without a U, the gap in r²SCAN of a compound with moments on an open d shell can be several times too narrow."]}, "run_times": {"this_property": ["Our DFT code, r²SCAN single point with density of states (36 atoms, 5×5×5 k-mesh, 9×9×9 k-mesh for the density of states, spin-polarised): 2.3 min on 16 vCPUs (AMD EPYC)."]}}